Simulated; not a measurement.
{"title": "The residual resistivity of RhAl (CsCl type) with Cu on sites of Al, 11.8 for each 100 of all its sites, which is 24% of its Al sites", "composition, at.%": {"Rh": 50.0, "Al": 38.2, "Cu": 11.8}, "the perfect crystal": "RhAl (CsCl type), Pm-3m (221)", "series": ["The residual resistivity of RhAl (CsCl type) with Cu on sites of Al", "The residual resistivity of RhAl (CsCl type) with defects, about 12 for each 100 of all the crystal's sites", "The residual resistivity of aluminides with Cu on sites of Al, about 12 for each 100 of all the crystal's sites"], "method": "The Kubo–Greenwood formula, summed by our own script on the levels and velocities of plane-wave PAW DFT in VASP 6.6.1, in r²SCAN, PBEsol and LDA, all on structures that PBEsol relaxed at 400 eV on 2×2×2 k-points. Each method has one self-consistent run on each cell, on 8 other inequivalent k-points, at 400 eV, with a Gaussian smearing of 0.1 eV and the PBE PAW datasets Al, Cu and Rh. The runs have no spin, and no moments were tried. A periodic cell conducts perfectly by itself, so each one's conductivity, as a mean over directions, was summed with an added scattering rate η of 0.1 to 0.5 eV (a Lorentzian's half width), and fitted to 1/(ρ + aη) + cη. The result is the cells' mean ρ, and the extrapolation is our own. The atoms are at rest, so it leaves out phonons, as well as grain boundaries, surfaces, spin–orbit coupling and localisation beyond the cell.", "structures found by": "Three supercells of different shapes each had 106 Rh and 106 Al sites. In each, 25 random Al atoms were replaced by Cu. Each cell was shaken and relaxed on the learned potential PET-MAD, and PBEsol then relaxed its atoms and its cell. The disorder is frozen in, and wasn't annealed. We didn't calculate whether the crystal would hold so much, or would hold it in this form, so a real film may instead have other defects, clusters or a second phase.", "our tests": "We compared about 680 of our results with about 3 defects for each 100 sites, in PBEsol, with the dilute limit by another method and program, which they needn't match exactly. In hosts with ample carriers, about 530 defects with no spin gave a median of 0.99 times that limit, with four fifths between 0.78 and 1.22 times, and all between 0.3 and 2.5. Another 70 weak scatterers, whose limit is under 5 µΩ·cm, gave 0.8 to 2.3 times, and 34 that were run with spin 0.2 to 1.9. In semimetals and other hosts with few carriers, 46 gave 0.1 to 3.3 times. That leaves out the cases that we call unresolved and ten whose guests lay in another place, and no larger amount was compared. The functionals share these errors, so their spread is no bound on them.", "lab check": "This method narrowly passed its lab check on crystals. r²SCAN (or PBEsol, for three with moments) was off by a factor of 1.32 on average, where our limit for passing is 1.35, against the measured residual resistivities of 21 crystals with 2 to 26% of vacancies or solutes. It gave 0.6 to 1.3 times the measured value, but 3.5 times for one nitride whose perfect crystal is unstable. It put in the right order all ten pairs that differ only in amount, and whose measured values differ by over 20%. None had interstitials or exchanged atoms, and none was of NiAl, TiN, Ru, Mo, Rh or Ir.", "results": {"r²SCAN": {"the residual resistivity, in µΩ·cm": 36.8, "the same from each cell alone, µΩ·cm": [41.4, 37.9, 31.2], "the same from η of 0.2 to 0.6 eV, µΩ·cm": 42.5, "the same for the perfect crystal, which should give zero, µΩ·cm": 0.7, "states at the Fermi level, per eV and atom": 0.32, "the perfect crystal's states there": 0.23}, "PBEsol": {"the residual resistivity, in µΩ·cm": 40.2, "the same from each cell alone, µΩ·cm": [45.1, 40.8, 34.6], "the same from η of 0.2 to 0.6 eV, µΩ·cm": 46.6, "the same for the perfect crystal, which should give zero, µΩ·cm": 0.7, "states at the Fermi level, per eV and atom": 0.34, "the perfect crystal's states there": 0.25}, "LDA": {"the residual resistivity, in µΩ·cm": 39.3, "the same from each cell alone, µΩ·cm": [44.2, 39.9, 33.9], "the same from η of 0.2 to 0.6 eV, µΩ·cm": 45.7, "the same for the perfect crystal, which should give zero, µΩ·cm": 0.7, "states at the Fermi level, per eV and atom": 0.33, "the perfect crystal's states there": 0.25}}, "the methods' range, as % of their mean": 9, "the resistivity over the number of defects for each 100 of all the sites, µΩ·cm": {"r²SCAN": 3.1, "PBEsol": 3.4, "LDA": 3.3}, "the relaxed cells, in PBEsol": {"density, g/cm³": 8.88, "the perfect crystal's density, g/cm³": 8.22, "swelling over the perfect crystal with as many sites, % by volume (unsure by 0.5 points or more)": -1.2, "the largest principal strain of any cell against the perfect crystal, at equal volumes, % (unsure by up to 2 points)": 0.1, "rms move of the atoms from their sites, Å": 0.03, "shortest and typical distance from an atom of the first element to the nearest of the second, Å": {"Cu–Cu": [2.89, 2.92], "Cu–Al": [2.9, 2.91], "Cu–Rh": [2.52, 2.55], "Al–Al": [2.91, 2.95], "Al–Rh": [2.49, 2.52], "Rh–Rh": [2.91, 2.94]}}, "the first cell": {"vectors, Å": [[-0.001, -11.834, 5.917], [2.962, -5.92, -11.84], [14.803, 2.96, 2.958]], "atoms, Å": [["Al", 4.39, -10.31, -7.35], ["Al", 4.43, -16.29, -4.46], ["Al", 4.4, -13.29, -4.42], ["Al", 4.44, -10.39, -1.53], ["Al", 4.44, -10.36, 1.48], ["Al", 4.48, -10.4, 4.45], ["Al", 4.43, -7.4, -4.48], ["Al", 4.44, -7.35, -1.5], ["Al", 4.45, -7.38, 1.49], ["Al", 4.45, -7.39, 4.45], ["Al", 4.4, -4.44, -7.36], ["Al", 4.44, -4.43, 1.45], ["Al", 7.43, -10.35, -7.39], ["Al", 4.48, -13.35, 1.47], ["Al", 4.47, -1.49, 1.46], ["Al", 7.4, -16.28, -4.43], ["Al", 7.44, -13.31, -4.45], ["Al", 7.35, -13.32, -1.46], ["Al", 7.36, -10.33, -4.44], ["Al", 7.42, -10.37, -1.49], ["Al", 7.39, -10.4, 1.51], ["Al", 7.36, -7.4, -7.34], ["Al", 7.39, -7.4, -1.54], ["Al", 7.4, -7.39, 1.47], ["Al", 7.41, -7.39, 4.48], ["Al", 7.41, -4.44, -7.37], ["Al", 7.37, -4.43, -1.53], ["Al", 7.4, -4.39, 1.52], ["Al", 7.35, -1.44, -1.49], ["Al", 10.36, -7.43, -7.41], ["Al", 7.4, -10.37, 7.37], ["Al", 10.36, -13.28, -1.48], ["Al", 10.4, -10.39, -4.44], ["Al", 10.35, -10.4, 1.44], ["Al", 10.32, -10.38, 4.44], ["Al", 10.33, -7.4, -4.44], ["Al", 10.35, -7.43, -1.49], ["Al", 10.35, -7.4, 1.48], ["Al", 10.37, -7.4, 4.45], ["Al", 13.29, -13.27, -4.45], ["Al", 10.36, -4.44, -7.39], ["Al", 10.32, -4.38, -4.44], ["Al", 10.35, -4.42, -1.5], ["Al", 10.36, -4.42, 1.48], ["Al", 10.34, -4.42, 4.48], ["Al", 10.35, -1.48, -1.52], ["Al", 10.35, -1.49, 1.48], ["Al", 13.37, -7.39, -7.38], ["Al", 10.39, 1.46, 1.49], ["Al", 13.34, -13.32, -1.5], ["Al", 13.33, -10.37, -1.53], ["Al", 13.33, -10.37, 1.47], ["Al", 13.32, -10.38, 4.47], ["Al", 13.37, -7.44, -4.43], ["Al", 13.33, -7.41, -1.49], ["Al", 13.33, -7.4, 1.46], ["Al", 13.32, -7.39, 4.44], ["Al", 13.32, -7.39, 7.39], ["Al", 13.33, -4.45, -7.4], ["Al", 13.35, -4.43, -4.44], ["Al", 13.37, -4.42, -1.5], ["Al", 13.33, -4.39, 1.46], ["Al", 13.33, -4.39, 4.47], ["Al", 13.34, -1.47, -4.45], ["Al", 13.36, -1.48, -1.46], ["Al", 16.29, -4.49, -7.44], ["Al", 16.3, -13.28, -1.46], ["Al", 16.33, -10.4, 1.45], ["Al", 1.49, -13.36, 1.49], ["Al", 16.32, -7.41, -1.52], ["Al", 1.48, -10.36, -1.49], ["Al", 1.48, -10.36, 1.49], ["Al", 1.48, -10.36, 4.44], ["Al", 16.33, -4.43, -4.39], ["Al", 1.49, -7.38, -1.53], ["Al", 1.48, -7.37, 1.47], ["Al", 4.4, -13.3, -7.4], ["Al", 1.5, -4.44, -1.53], ["Al", 1.44, -4.42, 1.48], ["Al", 1.48, -1.5, -1.48], ["Al", 4.43, -7.42, -10.33], ["Cu", 4.43, -13.32, -1.48], ["Cu", 4.43, -10.37, -4.44], ["Cu", 4.43, -7.39, -7.38], ["Cu", 4.45, -4.42, -4.41], ["Cu", 4.45, -4.41, -1.51], ["Cu", 4.45, -1.51, -1.48], ["Cu", 7.4, -10.37, 4.44], ["Cu", 7.39, -7.38, -4.44], ["Cu", 10.37, -13.32, -4.45], ["Cu", 7.38, -4.42, -4.45], ["Cu", 10.37, -10.34, -7.39], ["Cu", 7.41, -13.34, 1.47], ["Cu", 7.39, -1.49, 1.49], ["Cu", 10.35, -10.36, -1.48], ["Cu", 10.33, -1.47, -4.45], ["Cu", 13.35, -10.35, -4.44], ["Cu", 16.26, -10.33, -4.42], ["Cu", 13.32, -1.46, 1.49], ["Cu", 13.33, -1.48, 4.44], ["Cu", 13.32, 1.44, 1.47], ["Cu", 16.29, -10.37, -1.51], ["Cu", 16.29, -7.43, -4.45], ["Cu", 16.28, -4.4, -1.48], ["Cu", 16.3, -1.47, -4.42], ["Cu", 1.51, -4.45, -4.46], ["Rh", 0.04, -5.93, 2.95], ["Rh", 14.8, -8.88, 8.86], ["Rh", 2.99, -14.82, -5.95], ["Rh", 2.99, -14.82, -2.99], ["Rh", 2.98, -11.86, -5.93], ["Rh", 2.93, -11.83, -2.94], ["Rh", 2.94, -11.81, 0.02], ["Rh", 2.95, -11.81, 2.96], ["Rh", 2.95, -8.87, -8.88], ["Rh", 2.94, -8.88, -5.9], ["Rh", 2.95, -8.88, -2.93], ["Rh", 2.96, -8.87, 0.01], ["Rh", 2.97, -8.86, 2.96], ["Rh", 2.95, -5.93, -8.92], ["Rh", 2.97, -5.9, -5.91], ["Rh", 2.97, -5.93, -2.95], ["Rh", 2.97, -5.92, 0.02], ["Rh", 2.97, -5.91, 2.97], ["Rh", 2.96, -2.93, -5.9], ["Rh", 2.95, -2.93, -2.95], ["Rh", 2.95, -2.96, 0.03], ["Rh", 2.95, 0.0, 0.0], ["Rh", 5.92, -14.79, -5.94], ["Rh", 5.93, -14.81, -3.0], ["Rh", 5.93, -11.86, -5.94], ["Rh", 5.94, -11.85, -2.98], ["Rh", 5.9, -11.8, -0.01], ["Rh", 5.89, -11.82, 2.94], ["Rh", 5.93, -8.89, -8.88], ["Rh", 5.93, -8.91, -5.93], ["Rh", 5.91, -8.89, -2.94], ["Rh", 5.91, -8.87, 0.0], ["Rh", 5.91, -8.85, 2.95], ["Rh", 5.9, -8.88, 5.91], ["Rh", 5.93, -5.92, -8.89], ["Rh", 5.93, -5.9, -5.94], ["Rh", 5.92, -5.93, -2.95], ["Rh", 5.94, -5.92, 0.01], ["Rh", 5.92, -5.92, 2.96], ["Rh", 5.92, -2.96, -5.95], ["Rh", 5.94, -2.94, -2.95], ["Rh", 5.94, -2.98, 0.01], ["Rh", 5.89, -2.95, 2.98], ["Rh", 5.9, 0.01, 0.03], ["Rh", 8.88, -14.81, -2.97], ["Rh", 8.87, -11.83, -5.92], ["Rh", 8.86, -11.84, -2.97], ["Rh", 8.86, -11.82, -0.02], ["Rh", 8.89, -11.83, 2.96], ["Rh", 8.88, -8.88, -5.9], ["Rh", 8.88, -8.89, -2.97], ["Rh", 8.86, -8.86, 0.01], ["Rh", 8.89, -8.86, 2.95], ["Rh", 8.91, -8.89, 5.92], ["Rh", 8.87, -5.92, -8.86], ["Rh", 8.91, -5.92, -5.92], ["Rh", 8.91, -5.92, -2.95], ["Rh", 8.88, -5.91, 0.0], ["Rh", 8.89, -5.92, 2.94], ["Rh", 8.9, -2.95, -5.96], ["Rh", 8.89, -2.95, -2.93], ["Rh", 8.88, -2.97, -0.01], ["Rh", 8.9, -2.95, 2.97], ["Rh", 8.89, -0.02, 0.02], ["Rh", 11.85, -14.82, -2.96], ["Rh", 11.86, -11.84, -5.94], ["Rh", 11.85, -11.85, -2.95], ["Rh", 11.87, -11.84, 0.0], ["Rh", 11.85, -11.83, 2.95], ["Rh", 11.83, -8.84, -5.9], ["Rh", 11.83, -8.85, -2.96], ["Rh", 11.84, -8.87, 0.01], ["Rh", 11.84, -8.88, 2.96], ["Rh", 11.84, -8.88, 5.91], ["Rh", 11.83, -5.92, -8.86], ["Rh", 11.84, -5.91, -5.9], ["Rh", 11.84, -5.91, -2.96], ["Rh", 11.84, -5.92, -0.01], ["Rh", 11.85, -5.92, 2.94], ["Rh", 11.86, -5.93, 5.88], ["Rh", 11.86, -2.96, -5.93], ["Rh", 11.86, -2.96, -2.97], ["Rh", 11.83, -2.97, -0.03], ["Rh", 11.83, -2.99, 2.94], ["Rh", 11.82, -0.02, -0.03], ["Rh", 11.81, -0.01, 2.96], ["Rh", 14.81, -14.79, -2.97], ["Rh", 14.82, -11.88, -2.97], ["Rh", 14.8, -11.83, -0.01], ["Rh", 14.79, -11.8, 2.95], ["Rh", 14.8, -8.88, -5.94], ["Rh", 14.79, -8.87, -2.93], ["Rh", 14.79, -8.88, 0.02], ["Rh", 14.8, -8.87, 2.96], ["Rh", 14.8, -8.87, 5.91], ["Rh", 14.8, -5.89, -5.9], ["Rh", 14.78, -5.91, -2.95], ["Rh", 14.79, -5.93, 0.01], ["Rh", 14.8, -5.92, 2.95], ["Rh", 14.82, -5.92, 5.9], ["Rh", 14.82, -2.97, -5.94], ["Rh", 14.78, -2.95, -2.98], ["Rh", 14.79, -2.96, 0.0], ["Rh", 14.83, -2.98, 2.94], ["Rh", 14.8, 0.0, -0.01], ["Rh", 14.83, -0.01, 2.95]]}, "run_times": ["relaxations with the learned potential PET-MAD, and not DFT, 4 runs (212 atoms): 17 to 36 s each on 4 vCPUs (AMD EPYC, Intel Xeon).", "PBEsol relaxation, in VASP, 4 runs (212 atoms): 643 to 3,642 s each on 32 vCPUs (AMD EPYC).", "r²SCAN single point with optical matrix elements, in VASP, 6 runs (212 atoms): 1,139 to 5,108 s each on 32 vCPUs (AMD EPYC, Intel Xeon).", "PBEsol single point with optical matrix elements, in VASP, 6 runs (212 atoms): 793 to 3,324 s each on 32 vCPUs (AMD EPYC, Intel Xeon).", "LDA single point with optical matrix elements, in VASP, 6 runs (212 atoms): 850 to 3,724 s each on 32 vCPUs (AMD EPYC, Intel Xeon)."]}